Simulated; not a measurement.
{"formula": "Rb2Ag4S3", "space_group": "C2/m", "property": "point defect", "of": {"defect": "S vacancy", "site": ["S", "4i", 0.0324, 0, 0.7742]}, "method": {"name": "HSE06 supercell at one k-point, with the atoms held where r²SCAN left them after a search in PBEsol, and corrected for its size", "program": "VASP 6.6.1, with our DFT code for the band gap and the permittivities, and pydefect 0.10.1 for the correction", "known_error": "Seven anion vacancies' levels were 0.5 eV from measured ones on average."}, "notes": ["The remaining notes are on the crystal's structure and ground state.", "r²SCAN puts Cu's and Ag's filled d levels too high, so such a compound's gap is typically 0.6 to 1.1 eV too narrow, and can close."], "caution": "Some of these results are doubtful; see the notes after them.", "values": {"host_band_gap_eV": 0.94, "stable_charges": [2, 0], "further_charges_may_be_stable": true, "transition_levels": [{"charges": "+2/0", "above_valence_band_eV": 0.52, "below_conduction_band_eV": 0.42}]}, "structure": {"cell": {"a": 18.093, "b": 4.3, "c": 11.851, "beta": 108.39}, "sites": [["Rb", "4i", 0.1688, 0, 0.3407], ["Rb", "4i", 0.3113, 0, 0.1581], ["Ag", "4i", 0.0841, 0, 0.5833], ["Ag", "4i", 0.0873, 0, 0.0079], ["Ag", "4i", 0.4813, 0, 0.8688], ["Ag", "4i", 0.4882, 0, 0.6258], ["S", "4i", 0.0324, 0, 0.7742], ["S", "4i", 0.347, 0, 0.8929], ["S", "4i", 0.3614, 0, 0.4596]], "relaxed_in": "r²SCAN", "starting_structure": "a calculated one from the Materials Project"}, "ground_state": {"method": "r²SCAN", "program": "our DFT code", "energy_above_hull_meV_per_atom": 1, "magnetic_order": "none"}, "notes_on_the_results": {"notes": ["Charges from +2 to 0 were calculated, in a supercell of 54 atoms whose images lie 11.1 Å apart. There, at one mean-value k-point, away from Γ, VASP relaxed eight defect structures with PBEsol, and then, with r²SCAN, the best at each charge that the defect held. A relaxation stops, often at its first step in the second functional, once it is predicted to gain under 4 meV more in the first or 8 meV in the second, and that gain is counted. One that runs out of steps may have up to 50 meV left. The size correction (after Kumagai and Oba) uses a static permittivity of 8 to 22 by axis, from our DFT code's perturbation theory with r²SCAN. That functional gives this crystal a direct gap of only 0.44 eV, so the permittivity is a rough one, from a coarse k-mesh that avoids the points of high symmetry. Of three sites it is on the one that is lowest at a charge of +2, by 0.24 and 0.38 eV in PBEsol. Its other charges were started only there, and on another site its levels may differ.", "VASP then ran HSE06 on three of the defect's structures and on the perfect cell, with the atoms held. Those are the states that were stable in r²SCAN or might become so, and the hybrid hasn't tested any other charge. The valence-band top is the perfect cell's highest level, moved by r²SCAN's step from its k-point to the true top, and the gap of 0.9 eV is HSE06's by our DFT code.", "As the Fermi level rises through the gap, the defect's charge goes from +2 to 0. (+2/0) lies 0.52 eV above the valence-band top and 0.42 eV below the conduction-band bottom. It takes more than one electron at once, but there the charge +1 lies 0.03 eV higher, so near that a negative U isn't shown. No negative state was found to be stable in the gap.", "Counting from the valence-band top, the study from r²SCAN's energies, in the same gap, has (+2/0) at 0.40 eV.", "At a charge of +2, its 6 nearest Ag (at first 2.63 to 2.73 Å away) move by up to 0.6 Å outwards. At a charge of 0, its 6 nearest Ag (at first 2.63 to 2.73 Å away) move by up to 0.2 Å inwards.", "No run was made at a negative charge, since the search stops where PBEsol shows no level of the defect's own for more electrons, so such a state isn't ruled out. Not every starting structure settled in the search for a distortion that traps an electron at a charge of +2, so a lower state at a charge of +1 may have been missed."]}, "run_times": {"this_property": ["Our DFT code, r²SCAN single point (18 atoms, 24 k-points): 15 s on 4 vCPUs (AMD EPYC).", "Our DFT code, HSE06 single point, 2 runs (18 atoms, 60 k-points): 3.3 to 4.1 min each on 32 vCPUs (AMD EPYC).", "Our DFT code, r²SCAN single point with band energies (18 atoms, 60 k-points, bands at 4 k-points): 25 s on 4 vCPUs (AMD EPYC).", "Our DFT code, r²SCAN DFPT permittivity and Born charges with their ground state (18 atoms, 25 k-points): 4.7 min on 16 vCPUs (AMD EPYC).", "Our DFT code, r²SCAN DFPT Γ-point phonons with their ground state (18 atoms, 25 k-points): 23 min on 16 vCPUs (AMD EPYC).", "pydefect, finite-size charge corrections, 10 runs: 2 to 3 s each on 4 vCPUs (AMD EPYC), summing to 26 s.", "Its runs, timed or not, include those on the perfect crystal, and the semilocal search for the defect's structures."]}}